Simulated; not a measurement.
{"reaction": "[BH2Br]2 → 2 BH2Br", "what": "Splitting the dimer of bromoborane, in the gas", "about": "Each species is calculated as one uncharged molecule in vacuum, in its lowest form found, whatever its form in a real solid, liquid or vapour. Molecules are chosen to fill series, and some have never been made.", "series": ["Splitting the dimer of MH2Br, in the gas", "Splitting the dimer of BBrZ2, in the gas", "Splitting the dimer of BH2Z, in the gas"], "method": {"program": "The DFT code, in Gaussian basis sets, with all electrons and scalar relativity (X2C).", "structures": "Shapes, conformers and spins were searched with the learned potential OrbMol-v2. The lowest few of each spin were then relaxed in PBE0-D3(BJ), which also gave the harmonic vibrations. That used x2c-TZVPPall on C and H, and the energies' basis on other atoms.", "energies": "Single points on those structures, each with a search for lower electronic states, in x2c-TZVPPall (quadruple zeta from K on) with added diffuse functions, and with no counterpoise correction. Open shells are unrestricted, and so is a singlet where that lowers it. Each species has the spin that is lowest in ωB97M-V, which is the main method. ωB97M(2) is a double hybrid.", "CCSD(T)": "On restricted Hartree–Fock orbitals, in x2c-TZVPPall, plus MP2's change on going to x2c-QZVPPall with added diffuse functions. Hf to Hg instead have cc-pwCVTZ-PP and cc-pwCVQZ-PP, with core potentials. The valence is correlated, with any shells just under it, and the rest is frozen. It isn't extrapolated to a complete basis.", "thermal_terms": "An ideal gas at 1 bar, of rigid rotors with PBE0-D3(BJ)'s unscaled harmonic vibrations. The entropy of modes under about 100 cm⁻¹ is damped by Grimme's formula. Only one conformer counts, so entropies and free energies of floppy molecules are rough. All the methods share these terms, and the spin–orbit shift.", "charges_and_bond_orders": "Intrinsic charges and spin populations come from the DFT code's own form of intrinsic atomic orbitals, and bond orders are Wiberg–Mayer indices in similar orbitals.", "spin_orbit_coupling": "Only degenerate radicals' first-order lowering is counted, from their PBE0 orbitals, or for a free atom from the DFT code's built-in PBE atom."}, "check_against_measurements": "This reaction counts as unchecked, as the check had too few cases like it. On 20 measured enthalpies of splitting dimers (halides of Li, Na, K, Al, Ga, In, Sn and Fe, and Al2Me6), ωB97M-V is off by a mean of 5 kJ/mol (3.1%), and passes the marks that were set beforehand.", "check_of_the_search": "Of 139 random reactions that were searched again, with 2.5 times the effort and other random starts, 0 of 263 species and 2 of 32 saddles came out over 4 kJ/mol lower. The largest fall in a barrier was 41 kJ/mol (13%). The reaction enthalpies moved by a mean of 0.1 kJ/mol (0.04%). That leaves out 1 whose repeat hadn't ended.", "products_less_reactants": {"enthalpy_at_298_K_kJ_per_mol": {"ωB97M-V": 91.4, "PBE0-D3(BJ)": 115.4, "r²SCAN-D4": 109.0, "ωB97M(2)": 92.6, "CCSD(T)": 88.7}, "agreement": "The 5 values agree on its sign. They span 27 kJ/mol, or 29% of ωB97M-V's.", "its_parts_kJ_per_mol": {"ωB97M-V electronic energy": 105.1, "spin–orbit shift": 0.0, "PBE0-D3(BJ) zero-point energy": -18.9, "heating to 298 K": 5.1}, "PBE0-D3(BJ)_entropy_at_298_K_J_per_mol_K": 170, "ωB97M-V_Gibbs_energy_at_1_bar_kJ_per_mol": {"298 K": 41, "500 K": 5, "700 K": -30}, "D3(BJ)_dispersion's_part_of_PBE0's_value_kJ_per_mol": 9.5}, "ceilings_on_the_rate": {"method": "A rough ceiling, as no path was searched: the equilibrium constant, times the rate at which the two products would rejoin if every collision of hard spheres 5 Å across did so, and at most kT/h. A barrier to rejoining, a change of spin or the need to line up makes the real rate lower, perhaps by powers of ten. It's the forward rate alone, in the high-pressure limit, so a small molecule at a reactor's pressure can be far slower, and a surface far faster. The rates aren't checked against measurements, and an error of 10 kJ/mol changes one 8-fold at 300 °C. The methods share their entropies, whose error can be tenfold too, and isn't in the spread.", "200 °C": {"log10_of_the_rate_per_s": {"ωB97M-V": 8.3, "PBE0-D3(BJ)": 5.7, "r²SCAN-D4": 6.4, "ωB97M(2)": 8.2, "CCSD(T)": 8.6}, "spread_across_methods_in_powers_of_ten": 3.0, "in_ωB97M-V": {"set_by": "the products' parting", "ΔH_kJ_per_mol": 91, "log10_of_the_prefactor_of_exp(−ΔH/RT)_per_s": 18.4}}, "300 °C": {"log10_of_the_rate_per_s": {"ωB97M-V": 10.1, "PBE0-D3(BJ)": 7.9, "r²SCAN-D4": 8.5, "ωB97M(2)": 10.0, "CCSD(T)": 10.3}, "spread_across_methods_in_powers_of_ten": 2.4, "in_ωB97M-V": {"set_by": "the products' parting", "ΔH_kJ_per_mol": 91, "log10_of_the_prefactor_of_exp(−ΔH/RT)_per_s": 18.4}}, "400 °C": {"log10_of_the_rate_per_s": {"ωB97M-V": 11.3, "PBE0-D3(BJ)": 9.4, "r²SCAN-D4": 9.9, "ωB97M(2)": 11.2, "CCSD(T)": 11.5}, "spread_across_methods_in_powers_of_ten": 2.1, "in_ωB97M-V": {"set_by": "the products' parting", "ΔH_kJ_per_mol": 90, "log10_of_the_prefactor_of_exp(−ΔH/RT)_per_s": 18.3}}}, "species": [{"species": "[BH2Br]2", "name": "bromoborane dimer", "formula": "H4B2Br2", "spin": "singlet", "starts_relaxed": {"by the learned potential": 48, "by DFT, until clearly higher": 5}, "in_PBE0-D3(BJ)": {"bonds_to_the_centre": [{"ligand": "H", "count": 2, "binds": "bridging", "distances_Å": {"B–H": [1.321, 1.321]}, "sum_of_those_bonds'_orders": 0.91, "ligand's_intrinsic_charge_e": 0.18}, {"ligand": "H", "count": 2, "distances_Å": {"B–H": 1.186}, "bond_order": 0.95, "relaxed_force_constant_N_per_m": 391, "ligand's_intrinsic_charge_e": 0.07}, {"ligand": "Br", "count": 2, "distances_Å": {"B–Br": 1.922}, "bond_order": 1.14, "relaxed_force_constant_N_per_m": 277, "ligand's_intrinsic_charge_e": -0.06}], "angles_degrees": {"Br–B–H": [111, 120], "H–B–H": [97, 107]}, "distance_between_the_centres_Å": 1.756, "bond_order_between_the_centres": 0.65, "centre's_charge_e": {"intrinsic": -0.19, "Bader": 1.77}, "dipole_moment_D": 1.42, "highest_filled_level_eV": -8.3, "orbital_gap_eV": 6.91, "zero_point_energy_kJ_per_mol": 126.9, "entropy_at_298_K_J_per_mol_K": 322, "strongest_harmonic_infrared_bands_[cm⁻¹,km/mol]": [[675, 66], [1045, 202], [1077, 52], [1640, 753], [2692, 93]], "atoms_Å": "B 0.000 0.000 0.000; H 0.040 0.154 -1.312; H -0.025 1.083 0.484; Br -1.310 -1.309 0.511; B 1.265 -0.323 -1.175; H 1.228 -0.467 0.138; H 2.019 0.560 -1.415; Br 1.459 -2.016 -2.062"}}, {"species": "BH2Br", "name": "bromoborane", "formula": "H2BBr", "spin": "singlet", "starts_relaxed": {"by the learned potential": 16, "by DFT, until clearly higher": 3}, "in_PBE0-D3(BJ)": {"bonds_to_the_centre": [{"ligand": "H", "count": 2, "distances_Å": {"B–H": 1.188}, "bond_order": 0.97, "relaxed_force_constant_N_per_m": 390, "ligand's_intrinsic_charge_e": 0.04}, {"ligand": "Br", "count": 1, "distances_Å": {"B–Br": 1.889}, "bond_order": 1.38, "relaxed_force_constant_N_per_m": 307, "ligand's_intrinsic_charge_e": 0.0}], "angles_degrees": {"Br–B–H": [118], "H–B–H": [124]}, "centre's_charge_e": {"intrinsic": -0.08, "Bader": 1.85}, "dipole_moment_D": 0.52, "highest_filled_level_eV": -8.2, "orbital_gap_eV": 6.2, "zero_point_energy_kJ_per_mol": 54.0, "entropy_at_298_K_J_per_mol_K": 246, "strongest_harmonic_infrared_bands_[cm⁻¹,km/mol]": [[700, 56], [965, 20], [1191, 89], [2619, 94], [2742, 69]], "atoms_Å": "B 0.000 0.000 0.000; H 0.173 0.732 -0.920; H 0.828 -0.273 0.806; Br -1.708 -0.782 0.193"}}], "notes_on_the_results": {"remarks": ["The dimer is bridged by 2 H."]}, "run_times": ["search over shapes, conformers and spins, with the learned potential OrbMol-v2, 2 runs (4 to 8 atoms): 17 to 45 s each on 4 vCPUs (AMD EPYC).", "PBE0-D3(BJ) relaxations and vibrations, in the DFT code, 2 runs (4 to 8 atoms): 34 to 233 s each on 4 vCPUs (AMD EPYC).", "single points in four functionals, with PBE0's charges and bond orders, in the DFT code, 2 runs (4 to 8 atoms): 19 to 78 s each on 4 vCPUs (AMD EPYC).", "CCSD(T) in a triple-zeta basis, and MP2 in a quadruple-zeta one, in the DFT code (8 atoms): 38 s on 8 vCPUs (AMD EPYC).", "CCSD(T) in a triple-zeta basis, and MP2 in a quadruple-zeta one, in the DFT code (4 atoms): 8 s on 4 vCPUs (AMD EPYC)."]}